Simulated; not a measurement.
{"series": "In adatoms on metals' fcc (100) faces", "what_changes": "the substrate's metal", "about": "These values are gathered from the members' own records, and the series may have further members that aren't given here. A pair of members is compared in the methods that have both. The methods disagree on it if two put it in opposite orders, each by more than any stated margin, and it's otherwise too close to tell if one is within that margin. Signs are counted likewise. A percentage is null where the mean size is within the margin. Agreement between methods doesn't show that they're right.", "quantities": [{"quantity": "barrier for hopping, in the easiest direction, in eV", "methods_and_checks": ["Plane-wave PAW in the DFT code. Sites and paths were searched on a learned potential that was corrected to each member's first method, and were converged in every semilocal one, while any hybrid's values are single points. A barrier for hopping is the highest saddle on the lowest route that was found from the adatom's lowest site to a copy of it, less that site's energy. On flat faces, mostly of metals, r²SCAN+rVV10's barriers have a median error of 26% against 87 measurements, which misses our mark of 20%."], "members": [{"member": "Al(100)", "r²SCAN+rVV10": 0.305, "PBEsol": 0.304, "RPBE": 0.233}, {"member": "fcc Co(100)", "note": "Its own record lists a doubt.", "RPBE": 0.175, "r²SCAN+rVV10": 0.26}, {"member": "Ni(100)", "RPBE": 0.214, "r²SCAN+rVV10": 0.322}, {"member": "Cu(100)", "r²SCAN+rVV10": 0.276, "PBEsol": 0.279, "RPBE": 0.183}, {"member": "Rh(100)", "note": "Its own record lists a doubt.", "r²SCAN+rVV10": 0.551, "PBEsol": 0.552, "RPBE": 0.393}, {"member": "Pd(100)", "note": "Its own record lists a doubt.", "PBEsol": 0.665, "r²SCAN+rVV10": 0.643, "RPBE": 0.49}, {"member": "Ag(100)", "r²SCAN+rVV10": 0.338, "PBEsol": 0.353, "RPBE": 0.222}, {"member": "Ir(100)", "r²SCAN+rVV10": 0.579, "PBEsol": 0.58, "RPBE": 0.395}, {"member": "Pt(100)", "r²SCAN+rVV10": 0.689, "PBEsol": 0.681, "RPBE": 0.484}, {"member": "Au(100)", "r²SCAN+rVV10": 0.426, "PBEsol": 0.461, "RPBE": 0.276}], "agreement": {"margin": 0.02, "RPBE against r²SCAN+rVV10": {"on_each_member's_sign": {"agree": 10, "disagree": 0}, "on_each_pair's_order": {"agree": 39, "disagree": 0, "too_close_to_tell": 6}, "mean_difference": -0.132, "mean_absolute_difference_as_percent_of_the_mean_size": 30.2, "mean_absolute_difference_in_changes_between_members_as_percent_of_their_mean_size": 27.8}, "PBEsol against r²SCAN+rVV10": {"on_each_member's_sign": {"agree": 8, "disagree": 0}, "on_each_pair's_order": {"agree": 27, "disagree": 0, "too_close_to_tell": 1}, "mean_difference": 0.0085, "mean_absolute_difference_as_percent_of_the_mean_size": 2.3, "mean_absolute_difference_in_changes_between_members_as_percent_of_their_mean_size": 8.5}}}, {"quantity": "barrier for exchange with a surface atom, in eV", "methods_and_checks": ["Plane-wave PAW in the DFT code. Sites and paths were searched on a learned potential that was corrected to each member's first method, and were converged in every semilocal one, while any hybrid's values are single points. In an exchange the adatom takes a surface atom's place, and that atom becomes the adatom. On flat faces, mostly of metals, r²SCAN+rVV10's barriers have a median error of 26% against 87 measurements, which misses our mark of 20%."], "members": [{"member": "Al(100)", "r²SCAN+rVV10": 0.549, "PBEsol": 0.45}, {"member": "Cu(100)", "r²SCAN+rVV10": 0.905, "PBEsol": 0.912, "RPBE": 0.773}, {"member": "Pd(100)", "note": "Its own record lists a doubt.", "PBEsol": 0.957, "r²SCAN+rVV10": 0.917, "RPBE": 0.758}, {"member": "Ag(100)", "r²SCAN+rVV10": 0.598, "PBEsol": 0.633, "RPBE": 0.431}, {"member": "Pt(100)", "r²SCAN+rVV10": 0.656, "PBEsol": 0.756, "RPBE": 0.553}], "agreement": {"margin": 0.02, "all methods": {"on_each_member's_sign": {"agree": 5, "disagree": 0}, "on_each_pair's_order": {"agree": 9, "disagree": 0, "too_close_to_tell": 1}}, "PBEsol against r²SCAN+rVV10": {"on_each_member's_sign": {"agree": 5, "disagree": 0}, "on_each_pair's_order": {"agree": 9, "disagree": 0, "too_close_to_tell": 1}, "mean_difference": 0.0166, "mean_absolute_difference_as_percent_of_the_mean_size": 7.8, "mean_absolute_difference_in_changes_between_members_as_percent_of_their_mean_size": 41.3}, "RPBE against r²SCAN+rVV10": {"on_each_member's_sign": {"agree": 4, "disagree": 0}, "on_each_pair's_order": {"agree": 5, "disagree": 0, "too_close_to_tell": 1}, "mean_difference": -0.14, "mean_absolute_difference_as_percent_of_the_mean_size": 18.2, "mean_absolute_difference_in_changes_between_members_as_percent_of_their_mean_size": 18.2}}}, {"quantity": "adsorption energy, in eV", "methods_and_checks": ["Plane-wave PAW in the DFT code. Sites and paths were searched on a learned potential that was corrected to each member's first method, and were converged in every semilocal one, while any hybrid's values are single points. An adsorption energy is from the clean slab and the free atom, and is negative where the atom binds. Against 26 measured adsorption energies of metal atoms, nearly all on metals, r²SCAN+rVV10's median error is 26% (0.53 eV; always guessing the measured median gives 15%), and it binds too strongly in 21. That misses our mark of 10%."], "members": [{"member": "Al(100)", "r²SCAN+rVV10": -2.696, "PBEsol": -2.766, "RPBE": -2.188}, {"member": "fcc Co(100)", "note": "Its own record lists a doubt.", "RPBE": -2.498, "r²SCAN+rVV10": -3.113}, {"member": "Ni(100)", "RPBE": -2.835, "r²SCAN+rVV10": -3.707}, {"member": "Cu(100)", "r²SCAN+rVV10": -3.124, "PBEsol": -3.128, "RPBE": -2.289}, {"member": "Rh(100)", "note": "Its own record lists a doubt.", "r²SCAN+rVV10": -4.296, "PBEsol": -4.235, "RPBE": -3.283}, {"member": "Pd(100)", "note": "Its own record lists a doubt.", "PBEsol": -4.447, "r²SCAN+rVV10": -4.414, "RPBE": -3.423}, {"member": "Ag(100)", "r²SCAN+rVV10": -2.773, "PBEsol": -2.846, "RPBE": -1.995}, {"member": "Ir(100)", "r²SCAN+rVV10": -4.598, "PBEsol": -4.48, "RPBE": -3.526}, {"member": "Pt(100)", "r²SCAN+rVV10": -4.857, "PBEsol": -4.73, "RPBE": -3.742}, {"member": "Au(100)", "r²SCAN+rVV10": -3.516, "PBEsol": -3.531, "RPBE": -2.619}], "agreement": {"margin": 0.02, "all methods": {"on_each_member's_sign": {"agree": 10, "disagree": 0}, "on_each_pair's_order": {"agree": 43, "disagree": 1, "too_close_to_tell": 1}}, "RPBE against r²SCAN+rVV10": {"on_each_member's_sign": {"agree": 10, "disagree": 0}, "on_each_pair's_order": {"agree": 43, "disagree": 1, "too_close_to_tell": 1}, "mean_difference": 0.87, "mean_absolute_difference_as_percent_of_the_mean_size": 23.4, "mean_absolute_difference_in_changes_between_members_as_percent_of_their_mean_size": 24.3}, "PBEsol against r²SCAN+rVV10": {"on_each_member's_sign": {"agree": 8, "disagree": 0}, "on_each_pair's_order": {"agree": 28, "disagree": 0}, "mean_difference": 0.0139, "mean_absolute_difference_as_percent_of_the_mean_size": 1.7, "mean_absolute_difference_in_changes_between_members_as_percent_of_their_mean_size": 9.1}}}]}